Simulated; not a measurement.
{"fragment": "CHOH", "formula": "CH2O", "covered_by": "C2H5*, 5 in the cell, or 4.9 a nm²", "face": "Ru(0001)", "about": "Part of a network of reactions for the thermal atomic layer deposition of Ru on itself. The slab was cut from the crystal at rev-vdW-DF2's lattice (a = 2.711, c = 4.276 Å), and is 6.4 Å thick, with its lowest 50% of atoms held. In rev-vdW-DF2's tests of this slab with Cl, CO and an adatom, a finer k-mesh than the energies' moved an energy of adsorption by up to 0.01 eV (0.5%), a wider cell (where the site was the same) by 0.01 eV (0.6%), and more held layers by 0.07 eV (3.3%), where the percentages are of those energies' mean size.", "method": "Plane-wave PAW DFT in our DFT code. rev-vdW-DF2 made the structures and vibrations, from starts that learned potentials proposed, and r²SCAN+rVV10, optB88-vdW and RPBE are single points on those structures. optB88-vdW is close kin to rev-vdW-DF2, so their agreement shows little. RPBE has no dispersion, so it binds large fragments too weakly, to the slab and to each other. A star marks what is adsorbed. Energies are electronic, with no zero-point energy unless they say so. PET-MAD ran with D3 dispersion. The slab is Ru64, with its lowest 32 atoms held, in a cell of 1.02 nm² by 22.5 Å, with a dipole correction. Its k-mesh is 2×2 shifted for structures and 3×3 shifted for energies, which are extrapolated from a Gaussian smearing of 0.2 eV. Each energy had a search for lower electronic states. rev-vdW-DF2's also tested for a magnet, and the other methods have spin only where it found one. In a bond or a structure the slab's atoms are marked (s) and the layer's (l), and z is from the slab's highest atom under the layer alone. Atoms count as bonded within 1.22 times the sum of their covalent radii plus 0.1 Å, and hollows of different stacking aren't told apart. Wavenumbers are with the slab held still, so by the reduced mass the stretch of a bond to one of its atoms is too low, by up to about half where that atom is much the lighter. The layer is held still too, so the stretch of a heavy atom's bond to one of its light atoms can be several times too low. The layer's copies are spectators, and whatever the equation names is added to them. Every structure has that same count, which stay whole on the slab but are arranged anew, and its energy is taken against the layer alone, as its own search arranged it, which needn't be the lowest way. What is added can squeeze the spectators into the rest of a small cell, which can cost more than on a wide face at this coverage. Only a metal atom that is added, bare or in a complex, may bond to spectators, and not if one of its ligands is their like. Any other bond to one counts as another species, and so as another step. Whether such a layer would form, or last at a process's temperature, isn't tested here.", "the_layer_alone_in_rev-vdW-DF2": {"copies_by_their_bonds": {"C to 3 Ru; H to 1 Ru": 2, "C to 2 Ru": 1, "C to 3 Ru; H to 1 Ru (×2)": 1, "C to 1 Ru": 1}}, "known_errors": ["Against 9 binding energies of H, O and small molecules on Ru, Rh and Ir, derived from measurements, the mean absolute error was 0.33 eV (29% of the mean size) in rev-vdW-DF2, 0.49 (43%) in r²SCAN+rVV10, 0.33 (29%) in optB88-vdW and 0.29 (25%) in RPBE. In rev-vdW-DF2, all of them were too strong. RPBE's error is mostly that of NH₃ and two alkanes, which it binds too weakly or not at all. In rev-vdW-DF2, 7 differences between them of over 0.2 eV (0.61 on average) were 25% off, and 100% had the right sign. So rev-vdW-DF2 missed our pass mark (0.2 eV and 25%, with differences under 50% off and 85% right in sign). Trends between faces are barely tested. No measured case had a halogen, a precursor or a large ligand, or was on Mo or a compound.", "That check is of clean faces. Among spectators only two values were checked, water's binding among O on Ru and CO's barrier to burning among O on Rh (with 0.44 of a layer, against the measured 0.5), and the mean absolute error was 0.18 eV (20% of the mean size) in rev-vdW-DF2, 0.33 (37%) in r²SCAN+rVV10, 0.18 (21%) in optB88-vdW and 0.27 (30%) in RPBE. These are too few for a pass.", "A lower arrangement may exist. A fragment that is no step's reactant has seldom had such a start.", "Of 161 random states and tops on covered faces, a search twice as long from another seed found one lower by over 0.1 eV for 29 (18%), by 1.12 eV at most, and only a higher one for 25. It found one for 1 of the 2 that had none.", "In 14 random cases with no spin in the narrower cells, VASP's r²SCAN+rVV10 gave the saddles' heights over their two ends within 0.008 eV of this program's on average (1.0% of their mean size), and 0.04 eV at worst."], "search": "The learned potential PET-MAD relaxed 72 starts, and then 48 changes to the lowest. Another learned potential relaxed the lowest again. DFT relaxed 5 of the proposed structures.", "reaction": "CH4(g) + H2O(g) → CHOH* + 2 H2(g)", "its_energy_eV": {"covered": {"rev-vdW-DF2": 1.62, "r²SCAN+rVV10": 1.69, "optB88-vdW": 1.51, "RPBE": 2.68, "range": "1.17 eV, 62% of their mean size (0.18 eV without RPBE)", "signs": "agree"}, "clean": {"rev-vdW-DF2": 1.15, "r²SCAN+rVV10": 1.19, "optB88-vdW": 1.17, "RPBE": 1.98}}, "rise_from_the_clean_face_eV": {"rev-vdW-DF2": 0.47, "r²SCAN+rVV10": 0.5, "optB88-vdW": 0.34, "RPBE": 0.7, "range": "0.36 eV, 72% of their mean size (0.16 eV without RPBE)", "signs": "agree"}, "in_rev-vdW-DF2": {"bonded": "C to 3 Ru; H to 1 Ru", "bonded_on_the_clean_face": "C to 2 Ru; O to 1 Ru", "bonds_to_the_slab_Å": {"C1–Ru(s)": [2.05, 2.08, 2.21], "H2–Ru(s)": [1.75]}, "own_bonds_Å": {"C1–H2": 1.25, "C1–O3": 1.4, "O3–H4": 0.98}, "bader_charge_e": -0.41, "bader_charges_e": {"C1": 0.11, "H2": -0.03, "O3": -1.04, "H4": 0.55}, "work_function_eV": {"the_layer_alone": 3.69, "with_it": 3.94}, "wavenumbers_cm-1": "132 190 260 328 410 473 605 993 1174 1513 1832 3578", "to_the_nearest_spectators_Å": ["H2–H(l) 2.06", "H4–H(l) 2.11", "H2–H(l) 2.27"], "structure_Å": "C1 0.00 0.00 1.40; H2 -1.01 -0.70 1.62; O3 0.19 0.31 2.75; H4 0.94 0.93 2.78; Ru(s) -1.40 -0.86 -0.07; Ru(s) 1.38 -0.93 0.15; Ru(s) -0.05 1.45 -0.05; H(l) -0.89 -2.18 3.05; H(l) 2.78 1.89 2.41; H(l) -2.84 -0.42 2.93"}, "doubts": ["Some of these results are doubtful; see the notes after them."], "notes_on_the_results": {"doubts": ["In rev-vdW-DF2 4 of 5 starts of CHOH* didn't stay as they were. The lowest of those became COH* + H*, 1.02 eV below the given state, which may be short-lived.", "In rev-vdW-DF2 1 of 4 starts of CHOH* on the clean face didn't stay as they were. The lowest of those became COH* + H*, 0.90 eV below the given state, which may be short-lived."]}, "run_times": ["a search for a fragment's layers with the learned potential PET-MAD (141 atoms): 2,943 s on 16 vCPUs (AMD EPYC).", "anneals by molecular dynamics, and relaxations with a learned potential, and not DFT (99 atoms): 108 s on one shared H100.", "relaxations with a learned potential, and not DFT, 2 runs (99 to 103 atoms): 1 to 2 s each on one shared H100.", "rev-vdW-DF2 relaxation of a slab in our DFT code, 10 runs (99 to 103 atoms): 84 to 368 s each on 16 vCPUs (AMD EPYC, Intel Xeon).", "rev-vdW-DF2 single point on a slab in our DFT code, with a search for lower electronic states, 4 runs (99 to 103 atoms): 37 to 1,116 s each on 16 vCPUs (AMD EPYC, Intel Xeon).", "a search for a fragment's poses with the learned potential PET-MAD (68 atoms): 105 s on 16 vCPUs (AMD EPYC).", "a search for a fragment's poses among spectators with the learned potential PET-MAD (103 atoms): 376 s on 16 vCPUs (AMD EPYC).", "r²SCAN+rVV10 single point on a slab in our DFT code, with a search for lower electronic states, 2 runs (99 to 103 atoms): 126 to 157 s each on 16 vCPUs (AMD EPYC).", "optB88-vdW single point on a slab in our DFT code, with a search for lower electronic states, 2 runs (99 to 103 atoms): 96 to 147 s each on 16 vCPUs (Intel Xeon).", "RPBE single point on a slab in our DFT code, with a search for lower electronic states, 2 runs (99 to 103 atoms): 62 to 134 s each on 16 vCPUs (Intel Xeon).", "rev-vdW-DF2 force constants of an adsorbate by finite differences in our DFT code (103 atoms): 717 s on 16 vCPUs (Intel Xeon)."]}